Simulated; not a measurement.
{"formula": "NaBiWO4(SeO4)", "space_group": "I-4", "property": "Bader charges", "method": {"name": "r²SCAN, with Bader's analysis of the density", "program": "our DFT code", "known_error": "In our tests on over 100 crystals, our DFT code's and VASP's mean charges of an element differed by 0.01 e in the median, and by about 0.3 e at most, in perchlorates, where our DFT code's match a calculation with all the electrons."}, "notes": ["A Bader charge is not an oxidation state: in a salt it's usually smaller, and in an alloy it also counts how the atoms share the space.", "Our own script averages the atoms' charges, and gives any maximum of the density on a bond between two like atoms of a non-metal or metalloid to those atoms.", "The values leave out spin–orbit coupling.", "The remaining notes are on the crystal's structure and ground state.", "With spin–orbit coupling a gap in r²SCAN is usually too narrow, so it needn't be nearer the real one than the gap without."], "values": {"mean_charges_e": {"Na": 0.91, "Bi": 2.17, "W": 3.0, "Se": 2.98, "O": -1.13}, "mean_basin_volumes_Å3": {"Na": 8.4, "Bi": 16.6, "W": 10.2, "Se": 7.4, "O": 14.2}}, "structure": {"cell": {"a": 5.202, "c": 11.557}, "sites": [["Na", "2a", 0, 0, 0], ["Bi", "2c", 0, 0.5, 0.25], ["W", "2b", 0, 0, 0.5], ["Se", "2d", 0, 0.5, 0.75], ["O", "8g", 0.1345, 0.2542, 0.4154], ["O", "8g", 0.1457, 0.7211, 0.8293]], "relaxed_in": "r²SCAN", "starting_structure": "a calculated one from the Open Quantum Materials Database"}, "ground_state": {"method": "r²SCAN", "program": "our DFT code", "energy_above_hull_meV_per_atom": 0, "magnetic_order": "none"}, "notes_on_the_results": {"notes": ["The remaining notes are on the crystal's structure and ground state.", "Without spin–orbit coupling, a wide gap in r²SCAN of an oxide of Bi is typically within about 10% of the measured edge of absorption."]}, "run_times": {"this_property": ["Our DFT code, r²SCAN single point with Bader charges (12 atoms, 245 k-points): 27 s on 4 vCPUs (Intel Xeon)."]}}